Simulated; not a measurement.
{"film": "amorphous In–Ga–Zn oxide (In:Ga:Zn = 2:2:1)", "defect": "one added H", "method": "Plane-wave PAW DFT in VASP 6.6.1, with the potentials In_d, Ga_d_GW, Zn, O and H, at 450 eV, in a periodic amorphous cell of about 72 metal atoms, made self-consistent at the one k-point (¼, ¼, ¼). Each run begins with a rough one in PBEsol, which in a charged cell gives a BRMIX warning, as it starts from neutral atoms. Every run is a single point at a structure that r²SCAN relaxed in our DFT code, in a cell that a learned potential had quenched. A defect's structure is a minimum from a search about one site. It needn't be the lowest there, nor its charge the stable one. The cell has one defect for about 100 O, and a uniform background cancels any charge. Its O are matched to the perfect film's by the least movement, which also names any vacant site, and a distance from the defect is from the nearest of that site and its H. r²SCAN and LAK are meta-GGAs, and HSE06 is a screened hybrid. A shift is a core electron's binding energy, as XPS sees it, less its element's mean in the perfect cell. An initial-state shift has no hole, and is that of the depth of r²SCAN's 1s level, for the metals too. A shift with the hole comes from the cost in total energy of taking an electron from one atom's O 1s, In 3d, Ga 2p or Zn 2p shell and out of the cell, while the valence electrons relax, without spin, and the atoms and the other core electrons are held. That cost less the 1s level's depth is set against its mean over eight O, or two atoms of that metal, drawn at random from the perfect cell, and the difference is added to the initial-state shift. A defect's cell is aligned with the perfect one on the levels of the half of the atoms that lie furthest from the defect. The atoms described are any hydroxyl's O, the nearest metal to any H on metal and, where electrons are trapped, the nearby metal or pair of metals whose spheres gain most s electrons in r²SCAN. Beside an H, those must also match the metals that hold the electrons in our DFT code. If that leaves no O or no metal, the most changed one is added, which is that within 4 Å whose 1s level the defect moves most, up or down. In, Ga and Zn count as bonded to O within 2.65, 2.35 and 2.5 Å, and to H within 2.45, 2.2 and 2.25, and H to O within 1.3.", "film's_making": "The film is modelled by 8 cubic, periodic and stoichiometric cells of 168 atoms, with no surface and no hydrogen of their own. A learned potential cooled each from a melt, at 10 K/ps from 1,900 to 700 K, at no pressure. r²SCAN relaxed the cells to zero pressure, though a cube keeps a shear stress of about 1 GPa, and aged them: it put a vacancy (neutral, and +2) or a proton at each O, or a hydride beside each metal atom, relaxed, undid that and relaxed again, and kept any form that was over 0.04 eV lower with no O–O or metal–metal bond. A wider search can still find lower ones. A sputtered or ALD film isn't made so, and its structure may differ.", "known_errors": "An initial-state shift can have the wrong sign beside a defect: in our first 450 or so defects, r²SCAN's hole added 0.4 to 1.0 eV at a hydroxyl, and took 0.3 to 1.0 eV from a metal with trapped electrons, 0.2 ± 0.1 from a hydride's metal and 0.1 ± 0.2 from an O beside a vacancy. Beside a charged defect that was alone, with no free carriers, the shifts would be roughly 0.2 eV higher for each positive charge and lower for each negative one, which can be 100% of them, and that isn't added. The few drawn atoms leave the zero of the shifts with a hole unsure by about 0.04 eV, or 8% of a shift of 0.5 eV. In five defects' cells, a cutoff of 600 eV or four k-points moved r²SCAN's shifts by at most 0.01 eV, or 2% of their mean size. Between gases, such shifts were within about 5% of those of PySCF with all electrons, though each metal had only two or three gases. No larger cell was tried, and no second code has repeated a film.", "lab_check": "Against hydroxyls' measured O 1s shifts in eight crystalline hydroxides and oxyhydroxides, r²SCAN's were 14% (0.16 eV) off on average, mostly too small, which passes our bar of 25%. LAK's and HSE06's were 12% off. In amorphous InGaZnO₄, ZnGa₂O₄ and ZnAl₂O₄, seven separations of O 1s from a metal's line, less the same in that metal's own oxide, were 92% (0.23 eV) off in r²SCAN, which misses that bar, though the sources themselves scatter by 0.1 to 0.3 eV. The shifts of metal–metal bonds in GaSe and InSe had the right sign and were 33% too small, but are too few for a test. No shift at a vacancy or a hydride was checked.", "series": "XPS shifts: added H atoms in amorphous In–Ga–Zn oxide (In:Ga:Zn = 2:2:1)", "cell": {"name": "cell 5, site 118", "atoms_with_no_defect": "In28 Ga28 Zn14 O98", "side_Å": 12.82, "film's_density_g/cm³": 5.88}, "charge": "+1", "hydrogen_is": "a hydroxyl", "atoms_within_4_Å_of_the_defect_or_described_below,_by_their_numbers_in_this_cell,_xyz_in_Å": "H 168: 0.00 0.00 0.00; O 76: -0.10 -0.94 -0.22; O 95: -0.89 1.98 -0.87; O 118: 1.42 1.67 0.88; Ga 52: -0.49 0.81 -2.34; O 80: 1.32 0.91 -2.06; In 5: -0.58 -1.96 1.82; O 126: -1.83 1.03 1.76; Ga 29: -1.56 -1.99 -1.26; Zn 66: 2.32 0.09 1.63; O 89: 0.83 -0.71 2.62; In 12: 1.57 -2.31 -0.80; Ga 47: 1.82 2.18 -0.82; O 130: 2.88 -0.90 0.04; O 147: -1.64 -0.67 -2.60; Ga 44: -1.78 2.60 0.63; O 98: -2.12 -2.43 0.46; O 120: 0.94 -3.31 1.12; O 90: -0.27 -3.34 -1.50; Ga 41: 1.22 2.89 2.25; Zn 62: 2.78 -0.01 -2.85", "atoms": [{"line": "O 1s of atom 76", "is": "a hydroxyl's O", "neighbours_(and_how_many_O_each_metal_has)": "Ga at 2.08 Å (5 O), In at 2.23 Å (6 O), In at 2.33 Å (5 O); H at 0.973 Å", "from_the_defect_Å": 0.97, "in_the_perfect_film": "Ga at 1.95 Å (5 O), Ga at 2.01 Å (5 O), In at 2.18 Å (6 O), In at 2.42 Å (5 O)", "moved_from_there_Å": 0.36, "initial-state_shift_in_r²SCAN_eV": 0.9, "of_which_the_change_from_the_perfect_film_eV": 1.09, "shift_with_the_hole_eV": {"r²SCAN": 1.61, "LAK": 1.75, "HSE06": 1.59}}, {"line": "Ga 2p of atom 29", "is": "the most changed metal within 4 Å", "neighbours": "O at 1.86, 1.88, 1.89, 2.02 and 2.08 Å; nearest metal Ga at 3.03 Å", "from_the_defect_Å": 2.83, "in_the_perfect_film": "O at 1.88, 1.89, 1.91, 1.95 and 2.02 Å; nearest metal Ga at 2.91 Å", "moved_from_there_Å": 0.09, "initial-state_shift_in_r²SCAN_eV": 0.6, "of_which_the_change_from_the_perfect_film_eV": 0.44, "shift_with_the_hole_eV": {"r²SCAN": 0.66, "LAK": 0.72, "HSE06": 0.67}}], "other_atoms_within_4_Å": {"columns": "the atom (and its neighbours), its distance from the defect in Å, its initial-state shift in r²SCAN, and the change in that from the perfect film, in eV", "rows": ["O 95 (InGa2) 2.33 -0.27 0.10", "O 118 (Ga2Zn) 2.37 -0.04 0.24", "Ga 52 (4 O, was 5 O) 2.52 0.56 0.35", "O 80 (Ga2Zn) 2.61 0.17 0.30", "In 5 (5 O) 2.74 0.04 -0.15", "O 126 (Ga3) 2.74 -0.21 0.00", "Zn 66 (4 O) 2.84 -0.45 0.06", "O 89 (InGaZn) 2.84 -0.17 -0.04", "In 12 (6 O) 2.90 -0.41 0.14", "Ga 47 (4 O) 2.96 -0.16 0.19", "O 130 (InGaZn) 3.02 -0.29 0.05", "O 147 (Ga3) 3.14 0.96 0.41", "Ga 44 (5 O) 3.21 -0.28 0.11", "O 98 (InGa2) 3.26 0.31 0.07", "O 120 (In3Zn) 3.62 0.30 0.16", "O 90 (In2GaZn) 3.67 0.28 0.22", "Ga 41 (5 O) 3.86 0.03 0.17", "Zn 62 (4 O) 3.98 -0.29 0.09"]}, "initial-state_shifts_in_r²SCAN_of_the_cell's_97_O_other_than_a_hydroxyl's": {"mean_change_from_the_perfect_film_of_the_10_within_4_Å_eV": 0.15, "greatest_eV": {"here": 0.98, "at_the_same_sites_in_the_perfect_film": 0.89}, "number_over_+0.8_eV": {"here": 4, "at_the_same_sites_in_the_perfect_film": 2}}, "rough_addition_to_the_shifts_beside_the_defect_if_it_were_alone,_with_no_background_or_free_carriers,_as_a_point_charge_in_the_film's_calculated_static_permittivity_eV": 0.21, "mean_seconds_for_one_hole_on_16_vCPUs,_with_the_last_two_starting_from_r²SCAN's_orbitals": {"the start in PBEsol": 318, "r²SCAN": 504, "LAK": 578, "HSE06": 3246}, "run_times": ["r²SCAN ground state, with core levels and field gradients, in VASP, 2 runs (168 to 169 atoms): 591 to 773 s each on 16 vCPUs (AMD EPYC, Intel Xeon).", "single points with a core hole in r²SCAN, then LAK, then HSE06, in VASP, 2 runs (169 atoms): 4,170 to 5,125 s each on 16 vCPUs (AMD EPYC).", "LAK ground state, with core levels and field gradients, in VASP (169 atoms): 670 s on 16 vCPUs (Intel Xeon).", "HSE06 ground state, with core levels and field gradients, in VASP (169 atoms): 3,698 s on 16 vCPUs (AMD EPYC)."]}